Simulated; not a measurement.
{"formula": "Sr3Ga3SbSi2O14", "space_group": "P321", "property": "point defect", "of": {"defect": "Sb vacancy"}, "method": {"name": "r²SCAN supercell at one k-point, searched from several starting structures in PBEsol, corrected for its size, and set against HSE06's band edges", "program": "VASP 6.6.1, with our DFT code for the band edges and the permittivity, and pydefect 0.10.1 for the correction", "known_error": "This sort of defect wasn't checked systematically, but donors' levels deeper than 0.1 eV were 0.4 eV from measured ones on average, and anion vacancies' 0.6 eV, and localised holes were up to 0.8 eV too deep; formation energies were 0.5 eV off for Schottky and Frenkel pairs, nearly all in halides, and a like calculation of neutral oxygen vacancies was 0.8 eV off."}, "notes": ["Charges from +1 to −5 were calculated, in a supercell of 69 atoms whose images lie 9.7 Å apart. There, at one mean-value k-point, away from Γ, VASP relaxed 56 defect structures with PBEsol, and then, with r²SCAN, the best at each charge that the defect held. A relaxation stops, often at its first step in the second functional, once it is predicted to gain under 4 meV more in the first or 8 meV in the second, and that gain is counted. One that runs out of steps may have up to 50 meV left. The size correction (after Kumagai and Oba) uses a static permittivity of 10.7 to 16.2 by axis.", "The remaining notes are on the crystal's structure and ground state.", "The gap in r²SCAN is typically 20 to 30% too narrow, by our tests."], "caution": "Some of these results are doubtful; see the notes after them.", "structure": {"cell": {"a": 8.286, "c": 5.091}, "sites": [["Sr", "3e", 0.4324, 0, 0], ["Ga", "3f", 0.7493, 0, 0.5], ["Sb", "1a", 0, 0, 0], ["Si", "2d", "1/3", "2/3", 0.4674], ["O", "2d", "1/3", "2/3", 0.7812], ["O", "6g", 0.094, 0.2223, 0.7711], ["O", "6g", 0.1681, 0.6952, 0.3348]], "relaxed_in": "r²SCAN", "starting_structure": "a calculated one from the Materials Cloud three-dimensional crystals database, as copied in the data set Massive Atomic Diversity"}, "values": {"host_band_gap_eV": 5.51, "stable_charges": null, "transition_levels": [{"charges": "+1/0", "above_valence_band_eV": 1.69, "below_conduction_band_eV": 3.83}, {"charges": "0/-1", "above_valence_band_eV": 2.0, "below_conduction_band_eV": 3.51}, {"charges": "-1/-2", "above_valence_band_eV": 2.74, "below_conduction_band_eV": 2.77}, {"charges": "-2/-3", "above_valence_band_eV": null, "below_conduction_band_eV": null}, {"charges": "-3/-4", "above_valence_band_eV": null, "below_conduction_band_eV": null}, {"charges": "-4/-5", "above_valence_band_eV": 3.98, "below_conduction_band_eV": 1.54, "kind": "hole localised at the defect"}], "formation_energy_with_fermi_level_at_valence_band_top_eV": {"+1": 5.78, "0": 7.47, "-1": 9.47, "-2": 12.21, "-3": null, "-4": 18.31, "-5": 22.28}, "formation_energy_with_fermi_level_in_mid_gap_eV": null, "growth_for_these_energies": {"favours_the_defect": "most", "chemical_potentials_from_elements_at_0_K_eV": {"Sb": -4.0}, "in_equilibrium_with": ["O₂ gas at 1000 K and 1 bar", "solid Sr₂Ga₂SiO₇ (structure by analogy)", "solid SrGa₂Si₂O₈ from the Materials Project", "solid SrSiO₃ from the Materials Project"]}, "opposite_growth": {"chemical_potentials_from_elements_at_0_K_eV": {"Sb": 0.0}, "in_equilibrium_with": ["elemental Sb"], "adds_to_formation_energy_eV": 4.0}, "unpaired_electrons": {"+1": 2, "0": 1, "-1": 0, "-2": 1, "-3": 0, "-4": 1, "-5": 0}, "capture_of_a_carrier": {"charge_before": -1, "captures": "electron", "zero_phonon_line_eV": 2.77, "relaxation_energy_eV": 3.62, "mean_phonon_energy_meV": null, "huang_rhys_factor": null, "classical_barrier_to_nonradiative_capture_eV": null, "emission_peak_if_radiative_eV": null, "emission_width_at_300_K_eV": null}}, "ground_state": {"method": "r²SCAN", "program": "our DFT code", "energy_above_hull_meV_per_atom": 0, "magnetic_order": "none"}, "notes_on_the_results": {"notes": ["Aligned by the mean electrostatic potential, HSE06's valence-band top lies 0.83 eV below r²SCAN's, and its conduction-band bottom 0.33 eV above r²SCAN's, whose gap is 4.35 eV with the supercell's settings. These values leave out spin–orbit coupling, which hardly changes the ground state's gap. Unless it is said below, a deep level stays put while those edges move, so its depth changes by that edge's shift.", "The charges' crossing (−2/−5) lies 3.36 eV above the valence-band top. At the level (−4/−5) the hole is localised on a single O (one with 2 Ga and 1 Sr neighbours). Its energy is taken from the orbital that it empties, in the distorted cell with that orbital filled, since r²SCAN would spread it out, and moves with the valence-band top from r²SCAN to HSE06.", "At a charge of −5, its 6 nearest O (at first 1.98 Å away) move about 0.4 Å outwards. At a charge of −2, with one unpaired electron and 94% of the atoms' spin on two O, one O atom nearby moves 1.6 Å, and then has 1 O at 1.35 Å, while one other O atom moves 0.9 Å. At a charge of −1, one O atom nearby moves 1.8 Å, into the empty site, and then has 2 O at 1.44 to 1.47 Å. At a charge of 0, with one unpaired electron and 78% of the atoms' spin on three O, one O atom nearby moves 1.5 Å, and then has 2 O at 1.35 to 1.45 Å. At a charge of +1, with two unpaired electrons and 87% of the atoms' spin on four O, one O atom nearby moves 1.5 Å, and then has 2 O at 1.31 to 1.41 Å. At a charge of −4 the defect has the localised hole. 83% of its orbital is on one O. The O's 2 bonds to Ga, of 1.84 to 1.98 Å, lengthen by between 0.03 and 0.43 Å, and its bond to Sr, of 2.44 Å, lengthens by 0.15 Å. The O moves 0.26 Å relative to those neighbours.", "At a charge of −3 it or the atoms near it can rearrange, but the best such structure that was found misses being stable by 0.16 eV where it comes nearest: one O atom nearby moves 1.1 Å, and then has 1 O at 1.48 Å, while 5 other O atoms move 0.6 to 1.1 Å.", "At a charge of −1 the defect can capture an electron from the conduction-band bottom, which frees 2.77 eV. The atoms then rearrange, by 15.8 amu^½ Å in mass-weighted distance, and give 3.62 eV to phonons, which is more than that, so it gives off no light. Of that relaxation, 0.27 eV is the correction for the cell's size, mostly for the ions' polarisation beyond it. The motion and its forces are only those within the cell. An atom moves by 1.5 Å or more, so that distance is too long if a like site lies nearer. By the forces that set off that motion, the phonons' mean energy is 20 meV, and so the Huang–Rhys factor is 184. The two states' parabolas cross 0.05 eV up, which is the classical barrier to capture without light. Any error in HSE06's gap passes into these energies. One pair of parabolas doesn't describe so long a move, so the phonons' energy, the Huang–Rhys factor and the barrier can't be trusted. The electron is taken from its band's edge, though by this method it first traps itself in this crystal, by 0.32 eV, which would lower the zero-phonon line by as much. In our tests in GaN, this method's emission peaks were 0.15 to 0.9 eV too low.", "At a charge of −3 or above, the vacancy's holes can bond the anions around it in many ways. So further starting structures brought those anions together, or moved one towards the empty site. The most promising new structures, if any, were also relaxed in r²SCAN, and count where it finds them clearly lower. A still lower one isn't ruled out. At a charge of −5 the correction for the cell's size is 5.6 eV. It takes the charge as a point, and hasn't been tested here at so high a charge, so what rests on that state is less sure than usual.", "The closed shell at a charge of −3 came out unstable beside a stable open one, from whose structure it wasn't started. So a lower form or spin of it may have been missed, and its energy and levels aren't settled. That charge may be the lowest in mid-gap, so the energy there isn't settled. By this method a hole also traps itself in the perfect crystal, by 1.07 eV, so no more than the rest of its depth binds it to the defect.", "These numbers aren't settled, and are only for information. The charges that came out stable are +1, 0, −1, −2, −4 and −5. With the Fermi level at the valence-band top, the formation energy came out at 15.42 eV at a charge of −3. Counted from the valence-band top, the runs put the level (−2/−4) at 3.05 eV. In mid-gap the formation energy came out at 6.70 eV.", "O₂ is taken as no richer than at 1000 K and 1 bar, and all else is at 0 K. With the Fermi level less than 1.06 eV below the conduction-band bottom its energy is below zero, so it would form until it had pushed the Fermi level back.", "The size correction reaches 5.6 eV, so the energy at a charge of −3 and −5 is less sure. Each charge's spin was chosen at a k-point that splits degenerate levels, and in PBEsol unless another came close there, so a higher one may be the true one. Only the nearest neighbours are listed, so longer bonds may be left out. HSE06 often makes so wide a gap too narrow, by a few tenths of an eV or, in the widest, by over 2 eV, so levels may lie further from one edge or both than is given, and one just inside the true gap may be missed. The edges' error also passes into the formation energies of charged states, and of those with a shallow or localised carrier."]}, "run_times": {"this_property": ["Our DFT code, r²SCAN single point (23 atoms, 36 k-points): 17 s on 4 vCPUs (AMD EPYC).", "Our DFT code, HSE06 single point with band energies (23 atoms, 36 k-points, bands at 2 k-points): 90 s on 16 vCPUs (AMD EPYC).", "Our DFT code, r²SCAN single point with band energies (23 atoms, 72 k-points, bands at 4 k-points): 17 s on 4 vCPUs (AMD EPYC).", "Our DFT code, r²SCAN DFPT Γ-point phonons, permittivity and Born charges with their ground state (23 atoms, 36 k-points, further k-points of its own for the field's response): 61 s on 16 vCPUs (AMD EPYC).", "pydefect, finite-size charge corrections, 67 runs: 2 to 7 s each on 4 vCPUs, summing to 2.7 min.", "Its runs, timed or not, include those on the perfect crystal, and any on an element, but not those behind its hull of competing phases."]}}